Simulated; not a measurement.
{"formula": "Rb2KScF6", "space_group": "I4/m", "property": "surface energy and band edges", "of": {"face": "(1 0 1)", "termination": "half a plane of K, with F at 1.16 Å beneath it as cut"}, "method": {"name": "r²SCAN on a slab", "program": "dft"}, "notes": ["The cut leaves half of one plane on each side, and a face that ends in a whole plane can have very different values.", "The cut breaks 17.2 Rb–F (2.87 to 3.58 Å) and 8.6 K–F (2.55 Å) bonds per nm², for the two new faces together.", "The slab is bare and stoichiometric. A learned potential (PET-OMat) chose its cut and starting positions, from which r²SCAN relaxed it, with its middle held.", "The remaining notes are on the crystal's structure and ground state.", "The gap of a halide in r²SCAN is typically 25 to 35% too narrow, by our tests."], "caution": "Some of these results are doubtful; see the notes after them.", "structure": {"cell": {"a": 6.298, "c": 9.151}, "sites": [["Rb", "4d", 0, 0.5, 0.25], ["K", "2a", 0, 0, 0], ["Sc", "2b", 0, 0, 0.5], ["F", "4e", 0, 0, 0.2789], ["F", "8h", 0.2239, 0.3379, 0]], "relaxed_in": "r²SCAN", "starting_structure": "a measured one from the Crystallography Open Database", "slab": {"atoms": 60, "thickness_A": 15.6, "surface_cell": {"a": 6.38, "b": 10.96, "gamma": 90.9}}}, "values": {"surface_energy_J_per_m2": null, "ionisation_energy_eV": null, "electron_affinity_eV": null}, "ground_state": {"method": "r²SCAN", "program": "dft", "energy_above_hull_meV_per_atom": 0, "magnetic_order": "none"}, "notes_on_the_results": {"notes": ["More than 3.5 Å below the face, neighbouring atoms move 0.6 Å against each other as the slab relaxes, so it may no longer be a piece of this crystal. So its figures are unreliable, and none is given as a value."], "on_the_method": {"known_error": "None applies, since it gives no value."}}, "run_times": {"this_property": ["The learned potential PET-OMat, first guess at the structure, which DFT may not use (10 atoms): 9 s on 4 vCPUs (AMD EPYC).", "The learned potential PET-OMat, screening and relaxations of candidate slabs, 3 runs (at most 128 atoms): from 93 s (1 face) to 11 min (13 faces) on 16 vCPUs (AMD EPYC), summing to 15 min.", "r²SCAN relaxation in a fixed cell, 7 runs (cell with vacuum): from 16 s (30 atoms, 9 k-points, 4 steps) to 60 s (100 atoms, 4 k-points, 7 steps) on 16 vCPUs (AMD EPYC), summing to 3.8 min.", "r²SCAN single point, 9 runs (cell with vacuum): from 13 s (40 atoms, 4 k-points) to 55 s (100 atoms, 9 k-points) on 16 vCPUs (AMD EPYC), summing to 3.9 min.", "r²SCAN single point, 6 runs: from 10 s (10 atoms, 96 k-points) to 26 s (30 atoms, 16 k-points, cell with vacuum) on 4 vCPUs (AMD EPYC), summing to 98 s.", "r²SCAN single point with band energies, 3 runs (cell with vacuum): from 18 s (50 atoms, 16 k-points, bands at 11 k-points) to 1.9 min (100 atoms, 9 k-points, bands at 20 k-points) on 16 vCPUs (AMD EPYC), summing to 3.1 min.", "r²SCAN single point with band energies, 2 runs (10 atoms, bands at 1 k-point): 5 s (3×3×3 k-mesh) and 7 s (4×4×4 k-mesh) on 4 vCPUs (AMD EPYC).", "HSE06 single point with band energies (10 atoms, 3×3×3 k-mesh, bands at 2 k-points): 9 s on 16 vCPUs (AMD EPYC).", "HSE06 single point, 3 runs (4 k-points, cell with vacuum): from 21 s (30 atoms) to 79 s (60 atoms) on 16 vCPUs (AMD EPYC), summing to 2.5 min.", "Together these used 7.8 vCPU-hours.", "These runs were for 4 cuts of its faces together."]}}